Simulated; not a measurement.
{"formula": "SnSO4", "space_group": "Pnma", "property": "relaxed structure and formation energy", "method": {"name": "r²SCAN+rVV10", "program": "dft", "known_error": "On layered crystals in our tests, it missed measured formation enthalpies by 0.08 eV per atom and volumes by 1.9% on average. Its competing phases and elements may have used any of our builds. Put on one zero, their energies agreed within 0.13 meV per atom in nine of ten, but about one magnetic run in fifty ended in another state."}, "notes": ["The values with spin–orbit coupling rest on a further run, with no atom moved. All the others leave it out.", "The hull is built from a list of measured and predicted phases of these elements, in the same method. Most of those were relaxed by a learned potential and then loosely by DFT, which in a few left the potential's cell as it was.", "A label such as O1 counts that element's sites, in the structure's order.", "The formation energy is relative to grey Sn, orthorhombic S₈ and O₂ molecules.", "The gap in r²SCAN+rVV10 is typically 20 to 30% too narrow, by our tests."], "values": {"formation_energy_eV_per_atom": -1.516, "energy_above_hull_meV_per_atom": 54, "cohesive_energy_eV_per_atom": 4.51, "band_gap_eV": 4.46, "gap_is_direct": false, "least_direct_gap_eV": 4.61, "density_g_per_cm3": 4.31, "volume_Å3_per_atom": 13.81, "magnetic_order": "none", "formation_energy_with_spin_orbit_eV_per_atom": -1.51, "band_gap_with_spin_orbit_eV": 4.42, "least_direct_gap_with_spin_orbit_eV": 4.57, "dimensions_of_bonding": 2, "is_polar": false, "nearest_neighbours_Å": {"S–O": 1.46, "Sn–O": 2.24}, "neighbours": {"Sn": "4 O (1 at 2.24, 2 at 2.25 and 1 at 2.88 Å) [SnO₃ trigonal pyramid; 4 more O at 3.06 to 3.12 Å]", "S": "4 O (1 at 1.46 and 3 at 1.49 Å)", "O1": "1 S at 1.49 Å and 1 Sn at 2.24 Å (S–O–Sn 137°)", "O2": "1 S at 1.46 Å and 1 Sn at 2.88 Å (S–O–Sn 153°)", "O3": "1 S at 1.49 Å and 1 Sn at 2.25 Å (S–O–Sn 119°)"}, "lowest_mixture_of_other_formulas": [{"formula": "Sn(SO4)2", "space_group": "Pbca", "share_of_atoms": 0.611, "formation_energy_eV_per_atom": -1.504, "structure_is_from": "the Materials Project"}, {"formula": "SnO2", "space_group": "P4_2/mnm", "share_of_atoms": 0.333, "formation_energy_eV_per_atom": -1.953, "structure_is_from": "the Materials Project"}, {"formula": "S", "share_of_atoms": 0.056}], "energy_above_that_mixture_meV_per_atom": 54}, "measured": ["Measured at an unlisted temperature: a = 8.799 Å, b = 5.319 Å and c = 7.115 Å (Donaldson and Puxley, Acta Crystallographica B 28, 864, 1972; COD 2106908). The relaxed volume is 0.5% smaller. In the measured cell, the relaxed fractional coordinates put every atom within 0.05 Å of its measured place.", "The measured span of the chemical-shift tensor of its Sn atoms is 632 ppm, by ¹¹⁹Sn NMR (quoted by Alkan et al., 2016).", "The measured isomer shift of its Sn atoms is 3.969 mm/s, against CaSnO₃, at 78 K, by Mössbauer spectroscopy, on a powder (Hämmer et al., Dalton Transactions, 2021).", "The measured quadrupole splitting of its Sn atoms is 0.992 mm/s, at 78 K, by Mössbauer spectroscopy, on a powder (Hämmer et al., Dalton Transactions, 2021).", "Measured: density 4.15 g/cm³ (orthorhombic, 298 K).", "Measured: density 4.15 g/cm³ (experimental, not X-ray).", "Measured: formation enthalpy -887 kJ/mol (298.15 K).", "Measured: formation enthalpy -887 kJ/mol, or -1.532 eV/atom (298.15 K).", "Measured: formation enthalpy -887 kJ/mol.", "Measured: volume 13.87 Å³/atom (diffraction)."], "structure": {"cell": {"a": 8.75, "b": 5.339, "c": 7.093}, "sites": [["Sn", "4c", 0.2153, 0.25, 0.2167], ["S", "4c", 0.0775, 0.25, 0.6767], ["O", "4c", 0.2014, 0.25, 0.5317], ["O", "4c", 0.4244, 0.25, 0.9036], ["O", "8d", 0.1002, 0.0229, 0.7963]], "relaxed_in": "r²SCAN+rVV10", "before_relaxation": {"source": "a calculated one from the Materials Project", "space_group": "P2_1/c", "cell": {"a": 5.288, "b": 9.002, "c": 8.969, "beta": 125.62}, "sites": [["Sn", "4e", 0.0311, 0.2047, 0.2672], ["S", "4e", 0.425, 0.5839, 0.6828], ["O", "4e", 0.2324, 0.1087, 0.7029], ["O", "4e", 0.2835, 0.6979, 0.5343], ["O", "4e", 0.3104, 0.6133, 0.797], ["O", "4e", 0.3523, 0.0672, 0.1142]]}}, "notes_on_the_results": {"notes": ["DFT reaches this structure both by itself and after a learned potential has taken the relaxation's first steps. No distortion of lower symmetry was looked for, except any that an order of spins or orbitals brings, so the crystal may be unstable against one.", "The crystal's relaxation began in space group P2_1/c with 24 atoms in the primitive cell, and ended within 0.03 Å of the higher symmetry of space group Pnma.", "Through its 4 O, Sn shares corners with 4 S. Through its 4 O, S shares corners with 4 Sn.", "The strongest bonds, judged by their lengths, form layers, and the shortest contact between those is Sn–O at 2.88 Å.", "No other structure of this formula was found to lie lower.", "The relaxed crystal is itself among the listed phases, one from the Materials Project, and the Materials Project or the COD lists a sample in its space group.", "No moments survive from a start with parallel spins.", "The band gap is indirect, from a point near k = (0, 0.31, 0) to the zone-boundary point k = (0, 0.5, 0.5). The least direct gap lies at the zone-boundary point k = (0, 0.5, 0.5). Here k is in the reciprocal axes of the conventional cell."]}, "run_times": {"relaxation_and_ground_state": ["The learned potential PET-MAD, first guess at the structure, which DFT may not use (24 atoms): 14 s on 4 vCPUs (Intel Xeon).", "r²SCAN+rVV10 single point, 2 runs (24 atoms, spin-polarised): 7 s (36 k-points) and 9 s (24 k-points) on 16 vCPUs (AMD EPYC).", "r²SCAN+rVV10 single point (24 atoms, 24 k-points): 12 s on 4 vCPUs (AMD EPYC).", "r²SCAN+rVV10 relaxation, 4 runs (24 atoms): from 8 s (36 k-points, 2 steps) to 17 s (24 k-points, 11 steps) on 16 vCPUs (AMD EPYC), summing to 48 s.", "r²SCAN+rVV10 single point with band energies, 2 runs (24 atoms, 36 k-points): 8 s (bands at 32 k-points) and 11 s (bands at 75 k-points) on 16 vCPUs (AMD EPYC).", "r²SCAN+rVV10+SOC single point with band energies (24 atoms, 24 k-points, bands at 12 k-points): 16 s on 16 vCPUs (AMD EPYC).", "Together these used 28 vCPU-minutes."]}}